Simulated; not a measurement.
{"formula": "Ti3V3Ga2", "space_group": "R32", "property": "magnetic moments under pressure", "method": {"name": "r²SCAN, from cells of slightly less and more volume with the shape and atoms relaxed, at 0 K", "program": "dft", "known_error": "In our tests of r²SCAN on three strongly magnetic metals, the net moment's fall with pressure was within 12% of the measured one in two of them, but three times too small in YFe₂, and in 29 crystals whose d ln m/d ln V was 1 or more, another meta-GGA found no magnetic order in half, and typically differed by a factor of two in the rest."}, "notes": ["r²SCAN can give V, Cr or Mn moments that are too large, or that the real metal lacks, and may then make it far too soft. In one test, on ten metals in which a third or more of the atoms were of those elements and had at least 1 μB, three bulk moduli were 24 to 43% below the measured ones, and the rest within 18%.", "The remaining notes are on the crystal's structure and ground state.", "r²SCAN can give a metal moments that are too large, or that the real one lacks, and can choose the wrong order."], "caution": "The crystal's structure or ground state is in some doubt; see the notes after the results.", "structure": {"cell": {"a": 6.996, "c": 8.575}, "sites": [["Ti", "9d", 0.7455, 0, 0], ["V", "9e", 0.2498, 0, 0.5], ["Ga", "6c", 0, 0, 0.2521]], "relaxed_in": "r²SCAN", "starting_structure": "a calculated one from the Open Quantum Materials Database"}, "values": {"log_moment_slope_with_log_volume": 2.17, "hydrostatic_bulk_modulus_GPa": 124}, "ground_state": {"method": "r²SCAN", "program": "dft", "energy_above_hull_meV_per_atom": 51, "magnetic_order": "antiferromagnetic"}, "notes_on_the_results": {"notes": ["With 2% less and more volume (steps of 0.02 in ln V), and the shape and atoms relaxed, in the same magnetic order, the pressure changes by +2.58 and −2.38 GPa, which is a bulk modulus of 124 GPa. Each 1% of volume changes a by 0.33% and c by 0.35%.", "The integral of the spin density's size, which is 0.89 μB per atom, changes by −4.38% when squeezed and by +4.29% when stretched, so d ln m/d ln V is 2.17.", "The remaining notes are on the crystal's structure and ground state.", "In its magnetic order, a distortion shifts atoms by up to 0.05 Å, which is averaged out in the structure that is given."]}, "run_times": {"this_property": ["r²SCAN relaxation in a fixed cell, 5 runs (32 atoms, 196 k-points, spin-polarised): from 1.9 min (1 step) to 7.1 min (4 steps) on 16 vCPUs, summing to 22 min."]}}